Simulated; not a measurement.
{"property": "XPS core-level shifts at a defect", "host": "4H-SiC", "formula": "SiC", "space_group": "P6_3mc", "defect": "B on a site of Si next to Be on a site of Si", "symbol": "B_Si–Be_Si(-1)", "charge": -1, "series": ["Core-level shifts of B in 4H-SiC", "Core-level shifts of Be in 4H-SiC"], "method": "Every value is calculated by DFT, and not measured, in the plane-wave PAW program VASP 6.6.1. The cell has 160 sites, on a lattice from r²SCAN in our DFT code, with one mean-value k-point, a cutoff of 410 eV and the PAW files B_GW, Be_GW, C and Si_GW. The start is the lowest state of this charge in an earlier search of many sites, shapes and spins, in r²SCAN and HSE06. Its relaxation is in the meta-GGA r²SCAN, as a closed shell. That state's bonds, charges and core levels are used to choose at most three atoms, within 5.5 Å of the defect. On that structure, r²SCAN, the screened hybrid HSE06 and the GGA PBEsol give each one's binding energy as the difference of two total energies (ΔSCF), without and with a whole core hole. Its electron leaves the cell, the valence electrons relax, and the atoms and the other core electrons are held. The hole has no spin, and there is no spin–orbit coupling. Such an energy holds a constant of the PAW file, so only its shift is given, from a reference in the same supercell. Our own code aligns each cell with the perfect one by its far atoms' core levels, and takes out the potential of a charged defect's images, as Kumagai and Oba's point charges (Phys. Rev. B 89, 195205) in the crystal's calculated static permittivity. Bader charges are from critic2, with the smooth valence density summed in the whole density's basins, so they can differ from all-electron ones. The warm-ups start from neutral atoms' density, which in a charged cell draws a harmless warning from VASP's mixer (BRMIX).", "definitions": "A positive shift is to a higher binding energy. It's that between two peaks of one sample, with one Fermi level, in the limit of few defects. A defect that moves the Fermi level also moves all the peaks together, which isn't counted. A charged defect's own potential is counted, with no screening by free carriers or by a nearby defect of the other sign. The initial-state part is from the Kohn–Sham core level in the ground state, and the screening part is the rest, which is negative where the electrons screen the hole better than at the reference. The final state is the one that an SCF with a closed shell reached, and there are no satellites, widths or intensities. Few atoms lie beside a dilute defect, so a shift doesn't show that its peak could be seen. A small v is a vacancy.", "lab_check": "This method missed its lab check, whose mark was a mean miss of 25%. On 36 shifts of a host's atom with one or two known bonds changed, r²SCAN's mean miss was 0.63 eV, or 56% of the measured shifts' mean size (59% in HSE06 and 52% in PBEsol). Of the 34 that were measured at 0.3 eV or more, it gave 33 the right sign and 1 almost no shift, but it gave the smaller shift of Si–H in silicon the wrong sign. All are lines of O, C, Si, Ge or As, so no metal's line was checked, and none was measured at a lone defect in a bulk crystal. They are of the same bond at a surface, at an interface or in a film, where its strain, screening and charge differ. Our shift was too large in 13 of the 14 where our defect was charged (mostly O–H), and too small in 15 of the 22 where it was neutral. On 6 shifts between two forms of a guest, mostly in heavily doped or implanted samples, r²SCAN's mean miss was 2.55 eV (89%), with every sign right. Most of that miss is from two shifts in SiO₂ between forms of opposite charge, which it made about 2.5 times too large.", "known_error": "In our tests in r²SCAN, a cell about twice as large moved 35 shifts at 16 charged defects by a mean 0.02 eV (1.5% of their mean size) and at most 0.08, and 12 shifts at 6 neutral ones by a mean 0.04 eV (6%) and at most 0.15, at a deep defect in silicon. A cutoff of 600 eV with harder PAW files for the light elements moved 20 shifts by a mean 0.01 eV (0.7%). Like atoms' core levels in the perfect cells differ by up to 0.04 eV, and mostly by under 0.01, so a shift of under 0.1 eV means little. Searching 61 defects again, with three times the random moves, found a lower state at 7 of their 183 stable charges (4%).", "notes": ["In our test on one pair of gas molecules, the frozen core of this PAW file for B made the B 1s shift 7% larger than all-electron ΔSCF's in PySCF.", "For Be 1s, r²SCAN's initial-state shifts are rough, and so are its screening parts. The whole shifts aren't affected."], "lines": [{"line": "B 1s", "atom": "B1", "which": "the defect's own B", "neighbours_in_r²SCAN": "4 C at 1.61 to 1.96 Å", "Bader_charge_in_r²SCAN_e": 1.7, "against": "the line of B_Si(-1) in the same crystal", "shift_eV": {"r²SCAN": 0.14, "HSE06": 0.19, "PBEsol": 0.08}, "agreement_between_methods": "The three methods don't settle the sign, as at least one is within 0.1 eV of zero. They span 0.11 eV, or 80% of their mean size.", "parts_in_r²SCAN_eV": {"initial_state": 0.09, "screening": 0.05}, "alignment_and_images_included_in_r²SCAN_eV": -0.06, "reference_sites_in_r²SCAN": [{"neighbours": "4 C at 1.77 to 1.78 Å", "Bader_charge_e": 1.7}]}, {"line": "Be 1s", "atom": "Be2", "which": "the defect's own Be", "neighbours_in_r²SCAN": "3 C at 1.80 Å", "Bader_charge_in_r²SCAN_e": 1.63, "against": "the line of Be_Si(-2) in the same crystal", "shift_eV": {"r²SCAN": 1.03, "HSE06": 1.1, "PBEsol": 0.99}, "agreement_between_methods": "The three methods agree on the sign. They span 0.11 eV, or 11% of their mean size.", "alignment_and_images_included_in_r²SCAN_eV": 0.27, "reference_sites_in_r²SCAN": [{"neighbours": "4 C at 1.90 to 1.91 Å", "Bader_charge_e": 1.64}]}, {"line": "C 1s", "atom": "C3", "which": "the C whose bonds the defect changes most, or one of several such, which is on or near a site of its own, 1.6 Å from the nearest part of the defect", "neighbours_in_r²SCAN": "1 B at 1.61 Å and 2 Si at 1.90 Å", "Bader_charge_in_r²SCAN_e": -1.96, "against": "the line of C on the same kind of site in the perfect crystal", "no_value": {"r²SCAN": "With the core hole, the far atoms feel about half of the usual charge or less, by a rough test of ours. So unless a filled defect level is only polarised, the valence band may have given the defect much of an electron, leaving a hole spread over the cell, whose energy this cell can't give."}}], "structure_in_r²SCAN": {"shape": "One B lies on a 4-fold site of Si, with 4 C at 1.61 to 1.96 Å. One Be lies 0.35 Å from a 4-fold site of Si, with 3 C at 1.80 Å. Those two atoms are 3.29 Å apart. The site of Si that holds B is of kind 2 of 2, which has 4 C at 1.89 to 1.90 Å in the perfect crystal. The site of Si that holds Be is of kind 2 of 2, which has 4 C at 1.89 to 1.90 Å in the perfect crystal.", "largest_force_eV_per_Å": 0.02, "triplet_above_the_closed_shell_at_this_structure_and_k_point_eV": 0.7, "nearest_and_most_shifted_atoms": {"columns": "atom, x, y and z (Å from the defect's middle), Bader charge (e), and initial-state shift (eV; B 1s, Be 1s, C 1s and Si 2p) from its own site in the perfect crystal, or for one of the defect's own atoms from its reference", "rows": ["B1 1.645 -0.040 -0.032 +1.70 +0.09", "Be2 -1.645 0.040 0.032 +1.63 +0.81", "C3 0.603 -1.037 -0.738 -1.96 +1.09", "C4 1.716 1.547 -0.672 -2.58 -0.41", "C5 1.709 -0.111 1.690 -2.57 -0.43", "C6 -1.359 1.645 -0.723 -2.75 -0.99", "C7 -1.372 -0.121 1.802 -2.76 -1.05", "C8 -2.903 -1.010 -0.715 -2.77 -1.02", "C9 3.193 -1.018 -0.722 -2.28 +0.39", "Si10 -2.884 2.519 -0.096 +2.71 -0.41", "Si11 -4.428 -0.137 -0.098 +2.72 -0.44", "Si12 -1.360 1.629 2.417 +2.73 -0.53", "Si13 -2.880 -1.003 2.415 +2.73 -0.51", "Si14 0.164 2.483 -0.085 +2.71 -0.61", "Si15 1.709 1.637 2.398 +2.72 -0.45", "Si16 0.166 -0.978 2.370 +2.72 -0.54", "Si17 -1.367 1.645 -2.575 +2.74 -0.52"]}, "references": {"B_Si(-1)": "One B lies on a 4-fold site of Si, with 4 C at 1.77 to 1.78 Å. The site of Si that holds B is of kind 2 of 2, which has 4 C at 1.89 to 1.90 Å in the perfect crystal.", "Be_Si(-2)": "One Be lies on a 4-fold site of Si, with 4 C at 1.90 to 1.91 Å. The site of Si that holds Be is of kind 2 of 2, which has 4 C at 1.89 to 1.90 Å in the perfect crystal."}, "primitive_cell_Å": ["3.0779 0.0000 0.0000", "-1.5390 2.6655 0.0000", "0.0000 0.0000 10.0772"], "supercell_matrix": [[0, 4, 0], [2, -1, -1], [-5, -2, 0]], "nearest_image_Å": 12.3}, "run_times": ["r²SCAN relaxation in VASP, with core levels and a triplet's single point, 3 runs (160 atoms): 277 to 1,241 s each on 16 vCPUs (AMD EPYC, Intel Xeon).", "r²SCAN relaxation of the perfect cell in VASP, with core levels and Bader charges (160 atoms): 369 s on 16 vCPUs (AMD EPYC).", "r²SCAN single point in VASP, and its Bader charges in critic2, 4 runs (160 atoms): 214 to 231 s each on 16 vCPUs (AMD EPYC, Intel Xeon).", "r²SCAN single points without a core hole and with each, in VASP, from a semilocal warm-up, 4 runs (160 atoms): 388 to 752 s each on 16 vCPUs (AMD EPYC, Intel Xeon).", "HSE06 single point without a core hole, in VASP, from a semilocal warm-up, 4 runs (160 atoms): 400 to 651 s each on 16 vCPUs (AMD EPYC).", "HSE06 single point with a core hole, in VASP, from a semilocal warm-up, 6 runs (160 atoms): 361 to 755 s each on 16 vCPUs (AMD EPYC).", "PBEsol single points without a core hole and with each, in VASP, from a semilocal warm-up, 4 runs (160 atoms): 192 to 379 s each on 16 vCPUs (AMD EPYC, Intel Xeon).", "PBEsol single point without a core hole, in VASP, from a semilocal warm-up (160 atoms): 72 s on 16 vCPUs (AMD EPYC)."]}